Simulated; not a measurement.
{"formula": "As2O5", "space_group": "P2_12_12_1", "property": "relaxed structure and ground state", "method": {"name": "r²SCAN+D4", "program": "dft", "in_general": "The crystal is relaxed with density functional theory in a plane-wave PAW code, using r²SCAN+D4, with spin. That is r²SCAN, a meta-GGA functional, with the D4 correction for dispersion forces. DFT starts from a learned potential's guess (PET-MAD or PET-OMat) where that lies near the starting structure, and from the starting structure too where the guess goes far. A few collinear magnetic orders are tried wherever a moment survives, and the relaxation keeps the starting symmetry unless such an order lowers it. All this is at 0 K, for perfectly ordered crystals, without zero-point energy, spin–orbit coupling or a Hubbard U. D4 adds an attraction between pairs of atoms, whose strength goes by their elements, their numbers of neighbours and their estimated charges, and a term for triples. For many elements the pairs' strength can change abruptly with the number of neighbours, which put steps of up to 40 meV per atom in the energies of their measured crystals as we scaled the cells. Such steps turned up with Be, Na, Mg, K, Ca, Cr, Mn, Fe, Co, Ni, Rb, Sr, Tc, Ru, Pd, In, Sn, Cs, Ba, Eu, Re, Os, Tl and Pb, though seldom with some of them. Smaller ones, of up to about 7 meV per atom, also turned up with some of the other elements, most often Mo and W."}, "structure": {"cell": {"a": 4.636, "b": 8.417, "c": 8.678}, "sites": [["As", "4a", 0.113, 0.0321, 0.2837], ["As", "4a", 0.121, 0.6527, 0.9017], ["O", "4a", 0.0495, 0.0039, 0.4747], ["O", "4a", 0.0903, 0.3184, 0.537], ["O", "4a", 0.147, 0.1126, 0.7515], ["O", "4a", 0.1831, 0.522, 0.3277], ["O", "4a", 0.2139, 0.223, 0.251]], "relaxed_in": "r²SCAN+D4", "starting_structure": "a measured one from the Crystallography Open Database", "before_relaxation": {"space_group": "P2_12_12_1", "cell": {"a": 4.626, "b": 8.45, "c": 8.646}, "sites": [["As", "4a", 0.116, 0.0326, 0.2836], ["As", "4a", 0.1216, 0.6525, 0.9015], ["O", "4a", 0.05, 0.0061, 0.4743], ["O", "4a", 0.0951, 0.3166, 0.5403], ["O", "4a", 0.1329, 0.1061, 0.7547], ["O", "4a", 0.1683, 0.5155, 0.3324], ["O", "4a", 0.2112, 0.2257, 0.251]]}}, "values": {"volume_Å3_per_atom": 12.1, "density_g_per_cm3": 4.51, "formation_energy_eV_per_atom": -1.253, "band_gap_eV": 2.65, "least_direct_gap_eV": 2.65, "magnetic_order": "none"}, "measured": ["Measured at an unlisted temperature: a = 4.626 Å, b = 8.450 Å and c = 8.646 Å (Jansen, Angewandte Chemie, 1977; COD 9012846). The relaxed volume is 0.2% larger. In the measured cell, the relaxed fractional coordinates put every atom within 0.10 Å of its measured place."], "notes_on_the_results": {"notes": ["Relaxed As₂O₅: space group P2_12_12_1, 28 atoms in the primitive cell, 12.10 Å³ per atom, 4.51 g/cm³", "Neighbours: As1 has 4 O (1 at 1.67, 1 at 1.68 and 2 at 1.70 Å) [AsO₄ tetrahedron, angles 100 to 119°]. As2 has 6 O at 1.79 to 1.85 Å [AsO₆ octahedron, angles 83 to 97°]. O1, O2, O3, O4 and O5 have 2 As at 1.67 to 1.85 Å (122 to 135° apart).", "Formation energy: −1.253 eV per atom, from grey As (space group R-3m) and O₂ molecules.", "Magnetism: no moments survive from a start with parallel spins.", "Band gap (r²SCAN+D4): 2.65 eV, direct, at Γ."]}, "run_times": {"this_calculation": ["r²SCAN+D4 single point, 2 runs (28 atoms): 8 s (108 k-points) and 10 s (45 k-points, spin-polarised) on 16 vCPUs (AMD EPYC).", "r²SCAN+D4 relaxation (28 atoms, 45 k-points, 6 steps): 11 s on 16 vCPUs (AMD EPYC).", "r²SCAN+D4 single point with band energies (28 atoms, 45 k-points, bands at 52 k-points): 11 s on 16 vCPUs (AMD EPYC).", "r²SCAN+D4 single point with band energies (28 atoms, 45 k-points, bands at 12 k-points): 40 s on 4 vCPUs (AMD EPYC).", "Together these used 13 vCPU-minutes."]}}